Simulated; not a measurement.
{"formula": "P4O7S", "space_group": "P-1", "property": "orbital make-up of the electronic states", "method": {"name": "r²SCAN+rVV10, with Löwdin's projections of the states", "program": "our DFT code", "known_error": "In our tests on 61 crystals, our DFT code and VASP agreed within 0.05 eV on a centre and 1 point on a share nine times in ten, but another choice of orbitals often changes a share by 10 to 60% of itself, and typically moves a centre by 0.1 eV, or by 0.3 for an early metal's d and 0.7 for a metal's p."}, "notes": ["Our DFT code projects the states on free atoms' orbitals, made orthogonal by Löwdin's method, and our own script averages over energy, so counts and shares are approximate.", "A shell's centre is the mean energy of the middle 80% of its filled states, over all its element's atoms, and its marks are the means around their 10% and 90% points. Its count includes its share of the bonds, so a formally empty shell has one too.", "What a shell has below the lowest energy that is counted, as in the 2s bands of N, O and F, is left out, so its count can be short.", "Energies are from the valence-band top, and states are counted down to −12 eV. A shell may have gaps between its marks, so its centre is a mean and needn't be a level. Weight in a distant band can pull a mark far out, and the centre too.", "The shares of the highest filled and the lowest empty state are means over any states that are degenerate with them. Those within 0.3 eV can differ, since a flatter band nearby can outweigh that state.", "The rest of the states lies in shells that aren't named, such as most elements' outer s, or in no orbital, as between the atoms.", "The remaining notes are on the crystal's structure and ground state.", "In a crystal of molecules, the gap in r²SCAN+rVV10 was typically 35 to 45% narrower than by G₀W₀ in our tests."], "structure": {"cell": {"a": 6.654, "b": 7.1, "c": 7.942, "alpha": 92.94, "beta": 104.65, "gamma": 94.32}, "sites": [["P", "2i", 0.132, 0.2692, 0.2765], ["P", "2i", 0.2063, 0.0244, 0.8504], ["P", "2i", 0.2387, 0.7493, 0.5907], ["P", "2i", 0.2765, 0.6424, 0.9452], ["O", "2i", -0.0078, 0.7093, 0.5639], ["O", "2i", 0.034, 0.0455, 0.2027], ["O", "2i", 0.0219, 0.6189, 0.8708], ["O", "2i", 0.256, 0.2229, 0.9113], ["O", "2i", 0.2795, 0.9657, 0.6788], ["O", "2i", 0.3078, 0.8798, 0.9844], ["O", "2i", 0.337, 0.6325, 0.7531], ["S", "2i", 0.3409, 0.7116, 0.3925]], "relaxed_in": "r²SCAN+rVV10", "starting_structure": "a calculated one from the Materials Project"}, "values": {"filled_shells": {"P 3p": {"electrons_per_atom": 1.5, "centre_eV": -5.31, "lower_mark_eV": -9.7, "upper_mark_eV": -0.7}, "O 2p": {"electrons_per_atom": 4.8, "centre_eV": -4.67, "lower_mark_eV": -9.1, "upper_mark_eV": -2.3}, "S 3p": {"electrons_per_atom": 4.4, "centre_eV": -1.23, "lower_mark_eV": -4.5, "upper_mark_eV": -0.2}}, "shares_within_0.3_eV_of_the_valence_band_top_percent": {"S 3p": 61, "P 3p": 18, "O 2p": 9, "the rest": 12}, "shares_within_0.3_eV_of_the_conduction_band_bottom_percent": {"P 3p": 67, "S 3p": 4, "O 2p": 3, "the rest": 26}, "shares_of_the_highest_filled_state_percent": {"S 3p": 55, "P 3p": 21, "O 2p": 10, "the rest": 13}, "shares_of_the_lowest_empty_state_percent": {"P 3p": 66, "S 3p": 5, "O 2p": 3, "the rest": 26}}, "ground_state": {"method": "r²SCAN+rVV10", "program": "our DFT code", "energy_above_hull_meV_per_atom": 80, "magnetic_order": "none"}, "run_times": {"this_property": ["Our DFT code, r²SCAN+rVV10 single point with density of states (24 atoms, 4×4×4 k-mesh, 576-point k-mesh for the density of states): 46 s on 16 vCPUs (AMD EPYC)."]}}